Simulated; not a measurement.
{"material": "amorphous SiO₂/largely crystalline HfO₂ with an oxide layer of 50% Mg and 50% Zr", "family": "dipole layers between amorphous silica and largely crystalline hafnia", "design": {"dopant": "Zr", "codopant": "Mg", "share": 50}, "added_cations_1e14_per_cm2": {"Mg": 3.63, "Zr": 3.63}, "method": "Learned potentials made this structure. NEP89 quenched the two films, and PET-MAD relaxed them, and then, with every mass set to 25 u, melted the middle of the stack at 5000 K, held it at 3200 K for 4.5 ps, cooled it to 1400 K in 9 ps and then to 100 K, and relaxed it. r²SCAN at 500 eV (PAW, Γ point, dipole correction) then relaxed it for up to 12 steps, towards 0.12 eV/Å. Atoms tagged 0 stayed where the potentials put them, and those tagged 2 moved as one body. The undoped stacks' and crystalline oxides' values were calculated beforehand in the DFT code, with the same PAW files. A threshold shift is the vacuum step of a blank, which is the same stack with a layer of HfO₂, less this stack's.", "check_against_measurements": "This method missed its check: for six elements, differences between mean shifts were 0.32 V off, where 0.25 was allowed and predicting no change gives 0.44. That supports a large change's direction, and not its size. The other quantities are unchecked. No measured shift was compared for Zr.", "limits": "There is no silicon channel, gate metal or fixed charge, and the layer was put at the interface by hand. The potentials have no explicit long-range electrostatics. PET-MAD's energies favour large dipoles more than r²SCAN's do, so it probably exaggerates differences between layers. The slab's free faces can set its gap. The melt's height is fixed by an assumed volume for each oxide, which the added thickness mostly repeats.", "note": "This is one small glass. Its step scatters from glass to glass by 0.6 to 1.2 V, depending on the layer, so only the mean of many is a prediction. A state's shares are as the DFT code divides it among the atoms, and another division would give other shares.", "zero_of_the_shifts": "The blank only adds HfO₂ to HfO₂, which should shift nothing, yet its vacuum step lies 0.26 ± 0.05 V from that of the stack with no layer, for an unknown cause. So the zero of these shifts is unsure by about that much, and those from the blank were mostly more negative than the measured ones. This layer's mean shift is negative from the blank and positive from the stack with no layer, so the calculation doesn't show which way it moves a threshold.", "threshold_shift_of_all_cells_V": {"mean": -0.186, "standard_error": 0.068, "cells": 127, "mean_from_the_stack_with_no_layer": 0.075}, "r2SCAN": {"vacuum_step_hafnia_less_silica_eV": -1.004, "slab_gap_eV": 3.715, "highest_filled_state_shares": {"O": 0.95, "Si": 0.01, "Hf": 0.02, "Mg": 0.01, "Zr": 0.02}, "lowest_empty_state_shares": {"O": 0.4, "Si": 0.0, "Hf": 0.52, "Mg": 0.0, "Zr": 0.07}, "threshold_shift_V": 0.237, "largest_force_left_eV_per_angstrom": 0.106, "dopants": {"Mg": {"effective_coordination_number": 4.2, "oxygen_bond_angstrom": 1.992, "share_of_its_oxygens_on_Si": 0.73, "share_of_its_oxygens_on_Hf": 0.36}, "Zr": {"effective_coordination_number": 5.66, "oxygen_bond_angstrom": 2.106, "share_of_its_oxygens_on_Si": 0.27, "share_of_its_oxygens_on_Hf": 0.77}}, "Si_O_Si_bridges": 42, "oxygens_on_one_Si": 12, "O_O_bonds": 0}, "structure_from_the_learned_potentials": {"cell_angstrom": [10.5, 10.5, 29.0], "elements": "O Si Si O O Si Si O O Si O O O O O O Si Si O O O O O Si O O O O O Si O O Si Si Si O O O O O Si O Si O O Si O Si O O O O O O Si Si Si O Si O Si O O O O O Si Si Si O O O O O Hf O O O O O Hf O Hf O Hf O O O O Hf O O O O O Hf O Hf Hf O Hf O O Hf Hf O O O O Hf O O Hf O O Hf Hf O Hf Hf O Hf Hf O O O Hf O O O O Hf O Hf O O Hf Hf O O O O O O Mg O O O Zr Mg Mg O O Zr Zr O O O O O Mg O O Zr", "tags": "10001001011011011111001100001111101001110010110010011001110010110010011122221221212122121122222112222121121211221221121211111121211221122211111111111111111111111111", "positions_angstrom": [[10.281, 1.235, 10.216], [0.858, 0.258, 6.773], [0.683, 7.931, 6.425], [0.767, 7.976, 8.055], [6.935, 4.536, 11.82], [5.648, 7.048, 6.68], [1.409, 3.101, 6.838], [4.665, 5.942, 13.219], [6.904, 7.275, 5.628], [6.927, 3.244, 10.742], [10.019, 10.48, 12.674], [8.52, 2.298, 8.301], [3.388, 1.378, 12.373], [2.042, 3.17, 10.918], [2.857, 6.079, 8.145], [0.897, 2.093, 13.01], [4.9, 6.021, 14.844], [2.32, 2.582, 12.397], [7.241, 7.972, 14.29], [1.765, 10.364, 14.132], [10.346, 3.455, 6.58], [1.143, 9.414, 5.891], [2.812, 3.82, 13.318], [9.664, 0.013, 11.11], [4.306, 6.373, 6.024], [8.108, 4.556, 7.079], [7.948, 8.412, 7.712], [8.141, 2.042, 5.828], [8.092, 0.026, 10.89], [9.343, 2.448, 9.729], [8.494, 6.79, 12.218], [1.352, 5.512, 9.943], [4.534, 6.873, 11.879], [8.178, 8.204, 6.091], [6.498, 0.246, 10.869], [1.36, 10.481, 8.296], [1.685, 6.778, 5.897], [6.036, 1.879, 10.774], [6.106, 9.744, 9.622], [10.272, 1.169, 15.214], [8.206, 0.493, 6.381], [6.148, 6.028, 7.828], [8.556, 7.118, 13.864], [6.993, 0.261, 7.476], [3.793, 4.92, 15.492], [0.45, 0.738, 13.796], [1.627, 2.932, 8.425], [8.802, 3.104, 6.904], [10.282, 9.261, 10.282], [5.395, 8.51, 7.409], [6.852, 3.969, 9.33], [10.149, 3.82, 9.668], [2.131, 8.252, 9.904], [9.749, 0.4, 6.895], [2.838, 5.842, 6.551], [1.262, 3.905, 9.737], [7.429, 6.119, 11.22], [6.07, 6.989, 11.294], [6.639, 9.308, 8.144], [1.596, 1.596, 6.205], [2.378, 4.622, 14.649], [2.412, 4.269, 6.265], [4.067, 8.309, 12.37], [8.393, 2.657, 11.016], [9.667, 7.594, 5.902], [8.064, 9.692, 5.386], [2.474, 6.647, 9.636], [0.899, 9.18, 9.146], [7.376, 5.182, 8.396], [8.012, 6.051, 9.677], [1.705, 6.048, 14.407], [3.671, 6.273, 10.665], [4.558, 6.514, 21.802], [4.228, 8.263, 23.613], [3.08, 10.014, 23.187], [7.037, 4.764, 23.567], [6.005, 4.795, 20.026], [9.481, 8.267, 23.61], [7.08, 10.017, 21.608], [3.346, 1.822, 16.065], [0.416, 1.264, 22.081], [6.771, 9.748, 18.376], [5.673, 4.763, 22.089], [6.585, 1.846, 17.248], [3.083, 3.013, 23.185], [1.785, 4.769, 23.563], [8.186, 3.302, 15.618], [7.086, 6.508, 21.606], [6.197, 5.151, 15.235], [1.666, 10.127, 19.347], [4.556, 3.014, 21.794], [4.554, 10.017, 21.803], [9.807, 6.517, 21.798], [1.784, 1.264, 23.553], [9.48, 4.769, 23.614], [8.348, 10.122, 19.416], [9.634, 6.479, 16.912], [8.336, 6.514, 23.19], [5.671, 1.266, 22.092], [9.478, 1.26, 23.609], [8.334, 3.015, 23.196], [4.464, 10.127, 14.439], [1.83, 3.018, 21.601], [3.16, 3.043, 19.694], [0.718, 7.137, 15.706], [7.086, 3.014, 21.609], [0.345, 1.127, 20.006], [9.806, 3.018, 21.805], [5.81, 2.656, 14.41], [4.882, 9.958, 19.248], [9.8, 10.014, 21.792], [7.039, 8.264, 23.559], [8.399, 1.34, 16.409], [1.83, 10.011, 21.6], [1.835, 6.514, 21.601], [6.522, 2.948, 19.144], [6.878, 6.564, 19.383], [4.225, 1.268, 23.613], [3.1, 10.133, 15.919], [3.082, 6.513, 23.188], [3.263, 5.014, 19.771], [5.208, 3.053, 16.282], [2.481, 6.799, 19.607], [8.541, 7.933, 19.511], [7.416, 10.285, 15.649], [8.304, 1.912, 19.486], [0.421, 4.768, 22.086], [9.26, 10.487, 17.806], [1.787, 8.266, 23.558], [6.42, 4.28, 17.525], [0.684, 8.186, 19.938], [8.334, 10.013, 23.189], [7.037, 1.268, 23.568], [9.997, 6.565, 18.911], [3.192, 8.681, 19.359], [4.227, 4.76, 23.608], [0.42, 8.268, 22.082], [5.669, 8.265, 22.089], [9.926, 7.832, 14.362], [1.671, 0.225, 17.435], [3.228, 0.811, 19.65], [5.647, 8.128, 19.994], [0.254, 4.876, 19.974], [2.032, 8.481, 16.034], [3.174, 9.939, 12.836], [6.882, 7.06, 17.392], [8.536, 5.613, 14.493], [1.39, 3.797, 15.591], [1.267, 2.153, 16.645], [7.253, 4.016, 13.978], [5.061, 1.244, 13.43], [8.45, 5.188, 18.815], [4.537, 2.916, 18.361], [6.367, 8.786, 16.394], [10.082, 2.965, 19.337], [4.599, 9.672, 17.233], [5.749, 1.203, 20.014], [1.392, 6.568, 18.007], [9.865, 2.651, 17.422], [5.893, 10.353, 12.274], [5.669, 8.828, 13.49], [1.597, 2.944, 18.515], [4.915, 7.544, 15.344], [7.971, 5.147, 16.516]]}, "structure_after_r2SCAN": {"cell_angstrom": [10.5, 10.5, 29.0], "elements": "O Si Si O O Si Si O O Si O O O O O O Si Si O O O O O Si O O O O O Si O O Si Si Si O O O O O Si O Si O O Si O Si O O O O O O Si Si Si O Si O Si O O O O O Si Si Si O O O O O Hf O O O O O Hf O Hf O Hf O O O O Hf O O O O O Hf O Hf Hf O Hf O O Hf Hf O O O O Hf O O Hf O O Hf Hf O Hf Hf O Hf Hf O O O Hf O O O O Hf O Hf O O Hf Hf O O O O O O Mg O O O Zr Mg Mg O O Zr Zr O O O O O Mg O O Zr", "tags": "10001001011011011111001100001111101001110010110010011001110010110010011122221221212122121122222112222121121211221221121211111121211221122211111111111111111111111111", "positions_angstrom": [[10.278, 1.225, 10.196], [0.858, 0.258, 6.773], [0.683, 7.931, 6.425], [0.767, 7.976, 8.055], [6.923, 4.504, 11.791], [5.648, 7.048, 6.68], [1.409, 3.101, 6.838], [4.564, 5.861, 13.117], [6.904, 7.275, 5.628], [6.903, 3.217, 10.719], [9.81, 10.422, 12.596], [8.52, 2.298, 8.301], [3.263, 1.238, 12.225], [1.997, 3.186, 10.906], [2.857, 6.079, 8.145], [0.791, 1.979, 12.904], [4.801, 5.938, 14.737], [2.23, 2.468, 12.328], [7.147, 7.827, 14.227], [1.608, 10.221, 13.988], [10.346, 3.455, 6.58], [1.143, 9.414, 5.891], [2.759, 3.63, 13.321], [9.588, -0.009, 11.013], [4.306, 6.373, 6.024], [8.108, 4.556, 7.079], [7.948, 8.412, 7.712], [8.141, 2.042, 5.828], [8.05, 0.033, 10.628], [9.329, 2.438, 9.729], [8.487, 6.758, 12.171], [1.298, 5.527, 9.903], [4.521, 6.815, 11.8], [8.178, 8.204, 6.091], [6.459, 0.245, 10.79], [1.36, 10.481, 8.296], [1.685, 6.778, 5.897], [5.992, 1.87, 10.699], [6.004, 9.728, 9.584], [10.126, 1.064, 15.084], [8.206, 0.493, 6.381], [6.148, 6.028, 7.828], [8.493, 7.009, 13.823], [6.993, 0.261, 7.476], [3.696, 4.848, 15.41], [0.311, 0.628, 13.682], [1.627, 2.932, 8.425], [8.802, 3.104, 6.904], [10.255, 9.235, 10.244], [5.395, 8.51, 7.409], [6.852, 3.969, 9.33], [10.12, 3.815, 9.663], [2.118, 8.256, 9.916], [9.749, 0.4, 6.895], [2.838, 5.842, 6.551], [1.23, 3.915, 9.721], [7.432, 6.076, 11.183], [6.058, 6.915, 11.226], [6.639, 9.308, 8.144], [1.596, 1.596, 6.205], [2.284, 4.53, 14.57], [2.412, 4.269, 6.265], [4.098, 8.274, 12.247], [8.363, 2.619, 11.01], [9.667, 7.594, 5.902], [8.064, 9.692, 5.386], [2.44, 6.645, 9.619], [0.899, 9.18, 9.146], [7.376, 5.182, 8.396], [8.041, 6.036, 9.654], [1.633, 5.951, 14.252], [3.644, 6.22, 10.605], [4.372, 6.341, 21.611], [4.042, 8.09, 23.422], [2.893, 9.841, 22.996], [6.85, 4.591, 23.375], [5.814, 4.617, 19.85], [9.295, 8.094, 23.419], [6.893, 9.844, 21.416], [3.187, 1.713, 15.888], [0.229, 1.091, 21.889], [6.613, 9.594, 18.243], [5.486, 4.59, 21.897], [6.432, 1.707, 17.096], [2.896, 2.84, 22.993], [1.598, 4.596, 23.372], [8.037, 3.156, 15.497], [6.899, 6.335, 21.414], [6.103, 5.068, 15.083], [1.487, 9.972, 19.141], [4.369, 2.841, 21.603], [4.368, 9.844, 21.611], [9.62, 6.344, 21.606], [1.597, 1.091, 23.362], [9.294, 4.596, 23.422], [8.209, 9.948, 19.263], [9.465, 6.353, 16.785], [8.149, 6.341, 22.999], [5.484, 1.093, 21.9], [9.292, 1.087, 23.417], [8.147, 2.842, 23.004], [4.319, 10.037, 14.277], [1.644, 2.845, 21.409], [3.007, 2.881, 19.529], [0.643, 6.96, 15.641], [6.899, 2.841, 21.418], [0.158, 0.941, 19.82], [9.62, 2.845, 21.614], [5.68, 2.573, 14.268], [4.704, 9.799, 19.083], [9.614, 9.841, 21.601], [6.853, 8.091, 23.368], [8.237, 1.196, 16.254], [1.644, 9.838, 21.408], [1.648, 6.34, 21.409], [6.361, 2.779, 18.968], [6.69, 6.383, 19.213], [4.038, 1.095, 23.421], [2.968, 10.012, 15.767], [2.896, 6.34, 22.997], [3.09, 4.859, 19.581], [5.065, 2.935, 16.131], [2.316, 6.64, 19.416], [8.36, 7.752, 19.365], [7.228, 10.165, 15.475], [8.138, 1.725, 19.307], [0.235, 4.595, 21.894], [9.105, 10.29, 17.64], [1.6, 8.093, 23.366], [6.243, 4.158, 17.373], [0.503, 8.02, 19.738], [8.147, 9.84, 22.998], [6.85, 1.095, 23.376], [9.816, 6.402, 18.757], [3.013, 8.526, 19.153], [4.04, 4.587, 23.416], [0.233, 8.094, 21.891], [5.482, 8.092, 21.897], [9.842, 7.728, 14.346], [1.529, 0.116, 17.245], [3.044, 0.649, 19.475], [5.454, 7.938, 19.802], [0.09, 4.711, 19.796], [1.922, 8.342, 15.924], [3.032, 9.8, 12.695], [6.748, 6.897, 17.241], [8.46, 5.485, 14.392], [1.268, 3.772, 15.544], [1.123, 2.047, 16.49], [7.16, 3.909, 13.86], [4.927, 1.158, 13.311], [8.284, 5.006, 18.659], [4.366, 2.761, 18.184], [6.245, 8.652, 16.29], [9.913, 2.804, 19.166], [4.458, 9.562, 17.073], [5.557, 1.054, 19.836], [1.229, 6.4, 17.817], [9.713, 2.474, 17.266], [5.976, 10.356, 12.239], [5.661, 8.823, 13.395], [1.427, 2.78, 18.377], [4.789, 7.454, 15.253], [7.828, 5.019, 16.389]]}, "run_times": ["melt and quench of 2 cells with the learned potential PET-MAD, 64 runs (164 atoms): 2,145 to 4,724 s each on 4 vCPUs (AMD EPYC, Intel Xeon).", "r²SCAN relaxation, 127 runs (164 atoms): 98 to 1,416 s each on 16 vCPUs (AMD EPYC, Intel Xeon).", "HSE06 single point, 4 runs (164 atoms): 370 to 740 s each on 16 vCPUs (AMD EPYC, Intel Xeon)."]}